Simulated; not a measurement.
{"formula": "C8H32N4O16P4", "space_group": "P-1", "property": "band gap under pressure", "method": {"name": "r²SCAN+rVV10, from cells of slightly less and more volume with the shape and atoms relaxed, at 0 K", "program": "dft", "known_error": "In our tests of r²SCAN on nine mostly stiff crystals without moments, the gap's dE/d ln V was on average 1.0 eV from the measured one and its dE/dP 7 meV per GPa, though a soft crystal's error per GPa can be many times that."}, "notes": ["The remaining notes are on the crystal's structure and ground state.", "In a crystal of molecules, the gap in r²SCAN+rVV10 was typically 35 to 45% narrower than by G₀W₀ in our tests."], "caution": "Some of these results are doubtful; see the notes after them.", "values": {"gap_slope_with_pressure_meV_per_GPa": null, "gap_slope_with_log_volume_eV": null, "least_direct_gap_slope_with_log_volume_eV": null, "hydrostatic_bulk_modulus_GPa": null}, "structure": {"cell": {"a": 7.387, "b": 7.836, "c": 10.155, "alpha": 81.69, "beta": 86.05, "gamma": 68.57}, "sites": [["C", "2i", 0.0432, 0.4285, 0.1381], ["C", "2i", 0.1428, 0.8149, 0.5119], ["C", "2i", 0.1688, 0.5166, 0.0518], ["C", "2i", 0.1964, 0.981, 0.5219], ["H", "2i", -0.0107, 0.0856, 0.6706], ["H", "2i", -0.1062, 0.2439, 0.3905], ["H", "2i", 0.0559, 0.2396, 0.0083], ["H", "2i", 0.0719, 0.469, 0.8114], ["H", "2i", 0.1325, 0.3201, 0.211], ["H", "2i", 0.2639, 0.7097, 0.469], ["H", "2i", 0.137, 0.7173, 0.8871], ["H", "2i", 0.0776, 0.2412, 0.5781], ["H", "2i", 0.2292, 0.586, 0.1122], ["H", "2i", 0.3176, 0.9424, 0.5887], ["H", "2i", 0.2874, 0.4142, 1.0036], ["H", "2i", 0.235, 1.0386, 0.4245], ["H", "2i", 0.2742, 0.3872, 0.485], ["H", "2i", 0.3147, 0.3273, 0.6354], ["H", "2i", 0.424, 0.5345, 0.3147], ["H", "2i", 0.4962, 0.3327, 0.2857], ["P", "2i", 0.358, 0.8968, 0.1785], ["P", "2i", 0.3457, 0.9373, 0.8854], ["O", "2i", 0.1453, 0.9866, 0.2005], ["O", "2i", 0.2055, 0.1284, 0.8889], ["O", "2i", 0.2088, 0.373, 0.5713], ["O", "2i", 0.3052, 0.8052, 0.8102], ["O", "2i", 0.3958, 0.4204, 0.3355], ["O", "2i", 0.4033, 0.8299, 0.0332], ["O", "2i", 0.4727, 0.7357, 0.2733], ["O", "2i", 0.4452, 0.0596, 0.1701], ["N", "2i", 0.05, 0.656, 0.9457], ["N", "2i", 0.0293, 0.1302, 0.5748]], "relaxed_in": "r²SCAN+rVV10", "starting_structure": "a measured one from the Crystallography Open Database"}, "ground_state": {"method": "r²SCAN+rVV10", "program": "dft", "energy_above_hull_meV_per_atom": 93, "band_gap_eV": 6.2, "magnetic_order": "none"}, "notes_on_the_results": {"notes": ["Under pressure the structure rearranges, with atoms moving by up to 0.19 Å, so the numbers that follow may be far off, and don't count as results. With 2% less and more volume (steps of 0.02 in ln V), and the shape and atoms relaxed, the pressure changes by +0.38 and −0.23 GPa, which is a bulk modulus of 15.3 GPa. Each 1% of volume changes a by 0.27%, b by 0.25% and c by 0.35%, and the angles too. The r²SCAN+rVV10 gap changes by +58 meV when squeezed and by −51 meV when stretched, so dE/d ln V is −2.71 eV and dE/dP is 177.5 meV per GPa. The least direct gap changes by +55 meV when squeezed and by −48 meV when stretched, so its dE/d ln V is −2.58 eV and its dE/dP is 168.4 meV per GPa.", "The remaining notes are on the crystal's structure and ground state.", "The crystal's relaxation moved far from the starting structure.", "Its volume ends 7% smaller than in the measured structure from which it began. The calculation leaves out thermal and zero-point expansion."]}, "run_times": {"this_property": ["r²SCAN+rVV10 relaxation in a fixed cell, 11 runs (64 atoms, 75 k-points): from 42 s (1 step) to 2.1 min (9 steps) on 16 vCPUs (Intel Xeon), summing to 17 min.", "r²SCAN+rVV10 single point with band energies, 3 runs (64 atoms, 18 k-points, bands at 53 k-points): 22 to 96 s each on 16 vCPUs (Intel Xeon), summing to 2.5 min.", "Together these used 5.2 vCPU-hours."]}}